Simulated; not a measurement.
{"formula": "TiO2", "space_group": "C2/m", "property": "electric field gradients and quadrupole couplings", "method": {"name": "r²SCAN", "program": "dft", "known_error": "In our tests on 74 crystals, 83 quadrupole couplings of various elements lay typically 10% from the measured ones, and within 25% four times in five, though small ones can be far off."}, "notes": ["The gradients are for atoms at rest. Vzz is the tensor's principal value of largest size. A coupling is the size of eQVzz/h, for the isotope's tabulated quadrupole moment Q (Stone, IAEA, INDC(NDS)-0833, 2021). A site's number counts its element's sites in the structure's order.", "The remaining notes are on the crystal's structure and ground state.", "A crystal with this formula and space group has been made, but this one began from another, predicted structure, and needn't have the same arrangement of atoms.", "The gap in r²SCAN is typically 20 to 30% too narrow, by our tests."], "caution": "Some of these results are doubtful; see the notes after them.", "values": {"sites": {"Ti1": {"Vzz_1e21_V_per_m2": -1.52, "asymmetry": 0.99, "isotope": "49Ti", "quadrupole_coupling_size_MHz": 9.08, "highest_NQR_line_MHz": 1.74}, "Ti2": {"Vzz_1e21_V_per_m2": -2.24, "asymmetry": 0.8, "Vzz_axis": "along b", "isotope": "49Ti", "quadrupole_coupling_size_MHz": 13.4, "highest_NQR_line_MHz": 2.66}, "O1": {"Vzz_1e21_V_per_m2": -1.69, "asymmetry": 0.84, "isotope": "17O", "quadrupole_coupling_size_MHz": 1.04, "highest_NQR_line_MHz": 0.283}, "O2": {"Vzz_1e21_V_per_m2": 0.58, "asymmetry": 0.54, "isotope": "17O", "quadrupole_coupling_size_MHz": 0.357, "highest_NQR_line_MHz": 0.102}, "O3": {"Vzz_1e21_V_per_m2": -2.87, "asymmetry": 0.61, "isotope": "17O", "quadrupole_coupling_size_MHz": 1.78, "highest_NQR_line_MHz": 0.501}}}, "structure": {"cell": {"a": 14.162, "b": 2.963, "c": 4.703, "beta": 91.51}, "sites": [["Ti", "2a", 0, 0, 0], ["Ti", "4i", 0.3418, 0, 0.484], ["O", "4i", 0.0981, 0, 0.3046], ["O", "4i", 0.2246, 0, 0.7008], ["O", "4i", 0.4367, 0, 0.1878]], "relaxed_in": "r²SCAN", "starting_structure": "a calculated one from the Materials Project"}, "ground_state": {"method": "r²SCAN", "program": "dft", "energy_above_hull_meV_per_atom": 48, "magnetic_order": "none"}, "notes_on_the_results": {"notes": ["Where the asymmetry is near 1, Vzz's sign and axis say little.", "The remaining notes are on the crystal's structure and ground state.", "The crystal lies 48 meV per atom above another structure of this formula, a measured one (COD 7206075) in space group I4_1/amd.", "Another structure of this formula, a measured one (COD 9001681) in space group P4_2/mnm, lies 34 meV per atom below the crystal."]}, "run_times": {"this_property": ["r²SCAN single point with electric field gradients (9 atoms, 400 k-points): 13 s on 4 vCPUs (AMD EPYC)."]}}